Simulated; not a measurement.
{"formula": "Zn4TeSe3", "space_group": "P-43m", "property": "relaxed structure and formation energy", "method": {"name": "r²SCAN+rVV10", "program": "dft", "known_error": "On compounds with a large volume per atom in our tests, it missed measured formation enthalpies by 0.06 eV per atom and volumes by 1.7% on average. Its competing phases and elements may have used one too. Put on one zero, their energies agreed within 0.13 meV per atom in nine of ten, but about one magnetic run in fifty ended in another state."}, "notes": ["A learned potential took the relaxation's first steps, and DFT finished it. No distortion of lower symmetry was looked for, except any that an order of spins or orbitals brings, so the crystal may be unstable against one.", "The values with spin–orbit coupling rest on a further run, with no atom moved. All the others leave it out.", "The hull is built from a list of measured and predicted phases of these elements, in the same method. Most of those were relaxed by a learned potential and then loosely by DFT, which in a few left the potential's cell as it was.", "The formation energy is relative to hcp Zn, trigonal Te and trigonal Se.", "The gap in r²SCAN+rVV10 is typically 20 to 30% too narrow, by our tests.", "With spin–orbit coupling a gap in r²SCAN+rVV10 is usually too narrow, so it needn't be nearer the real one than the gap without."], "structure": {"cell": {"a": 5.754}, "sites": [["Zn", "4e", 0.2591, 0.2591, 0.2591], ["Te", "1a", 0, 0, 0], ["Se", "3c", 0, 0.5, 0.5]], "relaxed_in": "r²SCAN+rVV10", "before_relaxation": {"source": "an ordered model of a disordered alloy, made by putting other elements into a structure from the Materials Project or the Crystallography Open Database and relaxing it with the learned potential PET-OMat", "space_group": "P-43m", "cell": {"a": 5.858}, "sites": [["Zn", "4e", 0.2587, 0.2587, 0.2587], ["Te", "1a", 0, 0, 0], ["Se", "3c", 0, 0.5, 0.5]]}}, "values": {"formation_energy_eV_per_atom": -0.735, "energy_above_hull_meV_per_atom": 20, "cohesive_energy_eV_per_atom": 2.9, "band_gap_eV": 1.57, "gap_is_direct": true, "least_direct_gap_eV": 1.57, "density_g_per_cm3": 5.46, "volume_Å3_per_atom": 23.81, "magnetic_order": "none", "formation_energy_with_spin_orbit_eV_per_atom": -0.732, "band_gap_with_spin_orbit_eV": 1.4, "least_direct_gap_with_spin_orbit_eV": 1.4, "dimensions_of_bonding": 3, "is_polar": false, "nearest_neighbours_Å": {"Zn–Se": 2.46, "Zn–Te": 2.58}, "neighbours": {"Zn": "3 Se at 2.46 Å and 1 Te at 2.58 Å [ZnSe₃Te tetrahedron]", "Te": "4 Zn at 2.58 Å", "Se": "4 Zn at 2.46 Å"}, "shortest_distances_of_other_pairs_Å": {"Zn–Zn": 3.92}, "lowest_mixture_of_other_formulas": [{"formula": "ZnSe", "space_group": "F-43m", "share_of_atoms": 0.75, "formation_energy_eV_per_atom": -0.828, "structure_is_from": "the Materials Project"}, {"formula": "ZnTe", "space_group": "F-43m", "share_of_atoms": 0.25, "formation_energy_eV_per_atom": -0.534, "structure_is_from": "the Materials Project"}], "energy_above_that_mixture_meV_per_atom": 20}, "notes_on_the_results": {"notes": ["Through its 1 Te and 3 Se, Zn shares corners with 12 Zn (Zn–Se/Te–Zn 106 to 111°).", "Another structure of this formula, one from Alexandria in space group R3m, lies 3 meV per atom above the crystal, which counts as a tie, and has nearly the same volume.", "No moments survive from a start with parallel spins.", "The band gap is direct, at Γ."]}, "run_times": {"relaxation_and_ground_state": ["The learned potential PET-MAD, first guess at the structure, which DFT may not use (8 atoms): 11 s on 4 vCPUs (AMD EPYC).", "r²SCAN+rVV10 single point, 3 runs (8 atoms): from 5 s (32 k-points) to 9 s (54 k-points, spin-polarised) on 4 vCPUs (AMD EPYC), summing to 22 s.", "r²SCAN+rVV10 relaxation (8 atoms, 54 k-points, 5 steps): 9 s on 4 vCPUs (AMD EPYC).", "r²SCAN+rVV10 single point with band energies, 2 runs (8 atoms, 54 k-points): 5 s (bands at 3 k-points) and 10 s (bands at 36 k-points) on 4 vCPUs (AMD EPYC).", "r²SCAN+rVV10+SOC single point with band energies (8 atoms, 32 k-points, bands at 7 k-points): 12 s on 4 vCPUs (AMD EPYC).", "r²SCAN+rVV10+SOC single point with band energies (8 atoms, 32 k-points, with a search for the band edges over many further k-points): 8 s on 16 vCPUs (AMD EPYC).", "Together these used 6.7 vCPU-minutes."]}}